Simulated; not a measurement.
{"formula": "CsErZnTe3", "space_group": "Cmcm", "property": "refractive index and optical absorption", "method": {"name": "r²SCAN+rVV10 by independent particles, moved to HSE06's gap, without excitons, local fields, phonons or spin–orbit coupling", "program": "our DFT code"}, "notes": ["If p, d or f levels of Te form a band edge, spin–orbit coupling mixes them, which can brighten a weak or forbidden transition, though not one that parity forbids, and can shrink the spread between polarisations. The 4f electrons of Er are held in the core, so every transition from or to them is missing, and the real crystal can absorb light below these onsets.", "The onsets share the error of HSE06's gap. In our tests on six semiconductors with 4f electrons in the core, HSE06's gap was narrower than the measured one, mostly an edge of absorption, by 0.35 eV on average and by up to 0.6.", "The remaining notes are on the crystal's structure and ground state.", "Er is calculated as trivalent, with its 4f electrons held in the core, so their moment and levels are left out. Its PAW file is pslibrary's, regenerated with an added f projector that was set by agreement with VASP.", "The gap in r²SCAN+rVV10 is typically 20 to 30% too narrow, by our tests.", "With spin–orbit coupling a gap in r²SCAN+rVV10 is usually too narrow, so it needn't be nearer the real one than the gap without.", "The ground state's values with spin–orbit coupling are our DFT code's without it, plus the changes that VASP finds in r²SCAN, since our DFT code can't add it with our PAW files that hold 4f electrons in the core."], "caution": "Some of these results are doubtful; see the notes after them.", "structure": {"cell": {"a": 4.353, "b": 16.746, "c": 11.537}, "sites": [["Cs", "4c", 0, 0.2552, 0.25], ["Er", "4a", 0, 0, 0], ["Zn", "4c", 0, 0.5402, 0.25], ["Te", "4c", 0, 0.942, 0.25], ["Te", "8f", 0, 0.3779, 0.5555]], "relaxed_in": "r²SCAN+rVV10", "starting_structure": "a measured one from the Crystallography Open Database"}, "values": {"refractive_index_at_long_wavelengths": 2.53, "electronic_permittivity": 6.39, "refractive_index_at_589_nm": 2.8, "refractive_index_at_589_nm_by_polarisation": {"along a": 2.91, "along b": 2.61, "along c": 2.85}, "birefringence_at_long_wavelengths": 0.17, "birefringence_at_589_nm": 0.303, "abbe_number": null, "onset_of_direct_absorption_at_1_per_μm_eV": 2.32, "onset_above_band_gap_eV": 0.24, "onset_of_direct_absorption_at_10_per_μm_eV": 2.92, "direct_absorption_at_589_nm_per_μm": 0.0053, "efficiency_of_an_ideal_solar_cell_0.5_μm_thick_by_direct_absorption_percent": 14.3}, "ground_state": {"method": "r²SCAN+rVV10", "program": "our DFT code", "energy_above_hull_meV_per_atom": 0, "magnetic_order_without_4f_moments": "none"}, "notes_on_the_results": {"notes": ["Every transition is moved up by 0.39 eV, which makes the least direct gap 2.10 eV, as in HSE06. The band gap in HSE06 is 2.08 eV, and without phonons nothing is absorbed between the two.", "The transition across r²SCAN+rVV10's least direct gap, at Γ, is forbidden or nearly so: its Kane energy 2|p|²/m is under 0.01 eV. The first transition at that point whose mean Kane energy is 1 eV or more lies 0.45 eV higher.", "Some polarisation reaches 1 per μm at 2.21 eV, and at 2.91 eV all of them do, a spread of 0.70 eV. By axis, it is first reached at 2.21 eV along a, 2.56 eV along b and 2.91 eV along c.", "Up to 9 eV, the mean ε₂, smoothed, has peaks of 10 at 3.9 eV, 8.7 at 4.7 eV and 8.9 at 6.3 eV.", "Light of 589 nm lies above the direct gap, so the index there is the real part of a complex one, which we haven't tested and which can change fast with the wavelength. The mean index rises by 0.2732 from 656 to 486 nm, for an Abbe number of 6.6, which doesn't count, since the crystal absorbs at or near those wavelengths.", "Sunlight (AM1.5G) offers 12.9 mA/cm² above the band gap of 2.08 eV, of which a film 500 nm thick on a mirror, with no reflection at its front, absorbs 8.8. With only the radiative loss of a perfect absorber with that gap, a film's efficiency would be 14.3%.", "Spin–orbit coupling, which is left out, narrows the least direct gap by an estimated 0.23 eV, and may move the onsets by as much. The absorption at 589 nm could then be much stronger.", "The remaining notes are on the crystal's structure and ground state.", "The ground state's band edges weren't searched for again with spin–orbit coupling, so its gap with that may be too wide."], "on_the_method": {"known_error": "We have no test with 4f electrons held in the core, and in our tests on 54 other crystals with direct gaps over 1.2 eV, it missed the refractive index measured below the gap by 3% on average."}}, "run_times": {"this_property": ["Our DFT code, HSE06 single point with band energies (12 atoms, 24 k-points, bands at 3 k-points): 99 s on 16 vCPUs (AMD EPYC).", "Our DFT code, r²SCAN+rVV10 single point with independent-particle optics, 2 runs (12 atoms, 40 k-points): 32 s (1 k-point for the optics, 35 empty bands) and 5.7 min (82 empty bands) on 4 vCPUs (AMD EPYC).", "Together these used 51 vCPU-minutes."]}}